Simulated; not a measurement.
{"formula": "K2NiBr6", "space_group": "Fm-3m", "property": "plasma frequency and Fermi velocity", "method": {"name": "r²SCAN+U+rVV10 (U = 2.4 eV on Ni)", "program": "The DFT code and BoltzTraP2 26.3.1", "known_error": "In our tests on 28 metals, its plasma frequencies missed the measured ones by 13% in the median and were mostly too high, most of all in the magnets Fe and FeSn, at 1.7 and 2.6 times the measured."}, "notes": ["BoltzTraP2 interpolated the bands from 6517 irreducible k-points. The sums over the Fermi surface are at 300 K, without spin–orbit coupling. The plasma frequency is Drude's, unscreened. All electrons are taken to have one mean free path λ, which isn't calculated. Correlations that make electrons heavier are left out.", "These figures depend on the U, and this method can leave a real Mott insulator metallic.", "These are the figures of the magnetic order that is given, and can change much with that order.", "The remaining notes are on the crystal's structure and ground state.", "r²SCAN+U+rVV10 can choose the wrong magnetic order, or give one to a crystal that really has none."], "caution": "The crystal's structure or ground state is in some doubt; see the notes after the results.", "values": {"plasma_frequency_eV": 1.73, "rms_fermi_velocity_1e5_m_per_s": 2.49, "resistivity_times_mean_free_path_1e-16_ohm_m2": 44.8, "spin_polarisation_of_current_percent": 91}, "structure": {"cell": {"a": 10.007}, "sites": [["K", "8c", 0.25, 0.25, 0.25], ["Ni", "4a", 0, 0, 0], ["Br", "24e", 0.2429, 0, 0]], "relaxed_in": "r²SCAN+U+rVV10 (U = 2.4 eV on Ni)", "starting_structure": "a calculated one from the Open Quantum Materials Database"}, "ground_state": {"method": "r²SCAN+U+rVV10", "program": "dft", "energy_above_hull_meV_per_atom": 110, "magnetic_order": "ferrimagnetic"}, "notes_on_the_results": {"notes": ["The mean plasma frequency is 1.69 eV for the spin of the positive moments and 0.37 eV for the spin of the negative moments, which add in squares. In these sums the two spins have 0.41 and 0.10 states per eV and atom, with root-mean-square velocities of 2.73 and 1.19 × 10⁵ m/s. With one relaxation time, the current's spin polarisation is 91%, in favour of the spin of the positive moments.", "The remaining notes are on the crystal's structure and ground state.", "The crystal's relaxation began in space group I4/m with 9 atoms in the primitive cell, and ended within 0.03 Å of the higher symmetry of space group Fm-3m.", "The crystal comes out as a metal with its U, which suits insulators: a U favours moments, and an order of charges or orbitals that would open a gap can be missed."]}, "run_times": {"this_property": ["r²SCAN+U+rVV10 single point with band energies, 21 runs (9 atoms, 8×8×8 k-mesh, spin-polarised): from 13 s (bands at 48 k-points) to 2.2 min (bands at 814 k-points) on 16 vCPUs, summing to 14 min.", "BoltzTraP2, band interpolation and Boltzmann transport, 5 runs (9 atoms, 14 bands): from 5 s (48 irreducible k-points) to 36 s (2,296 irreducible k-points) on 4 vCPUs (Intel Xeon), summing to 58 s.", "BoltzTraP2, band interpolation and Boltzmann transport (9 atoms, 14 bands, 6,517 irreducible k-points): 83 s on 32 vCPUs (AMD EPYC).", "Together these used 4.5 vCPU-hours."]}}